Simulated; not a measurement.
{"formula": "CsTlGeF6", "space_group": "P312", "property": "band gap", "method": {"name": "HSE06, without phonons or spin–orbit coupling, but for the values that name the coupling", "program": "dft", "known_error": "In our tests on ten halides of Tl or Pb, HSE06 without spin–orbit coupling missed the measured gap by 0.3 eV on average, either way."}, "notes": ["The change that spin–orbit coupling makes to the gap is from HSE06 made self-consistent with it.", "In our tests on five halides of Tl or Pb, HSE06's gap with the coupling was 0.4 to 1.0 eV narrower than the measured one."], "structure": {"cell": {"a": 6.399, "c": 5.514}, "sites": [["Cs", "1a", 0, 0, 0], ["Tl", "1d", "1/3", "2/3", 0.5], ["Ge", "1f", "2/3", "1/3", 0.5], ["F", "6l", 0.4346, 0.1021, 0.6881]], "relaxed_in": "r²SCAN", "starting_structure": "a calculated one from the Alexandria database"}, "values": {"band_gap_eV": 5.83, "gap_type": "indirect", "valence_top_at": "H", "conduction_bottom_at": "A", "least_direct_gap_eV": 6.12, "least_direct_gap_at": "A", "band_gap_with_spin_orbit_eV": 5.66, "least_direct_gap_with_spin_orbit_eV": 5.9}, "ground_state": {"method": "r²SCAN", "program": "dft", "energy_above_hull_meV_per_atom": 58, "band_gap_eV": 5.1, "band_gap_with_spin_orbit_eV": 4.9, "magnetic_order": "none"}, "run_times": {"this_property": ["HSE06 single point with band energies, 2 runs (9 atoms): 11 s (3×3×3 k-mesh, bands at 2 k-points) and 29 s (36 k-points, bands at 5 k-points) on 16 vCPUs (Intel Xeon).", "HSE06+SOC single point with band energies (9 atoms, 3×3×3 k-mesh, bands at 2 k-points): 3.0 min on 16 vCPUs (Intel Xeon).", "Together these used 59 vCPU-minutes."]}}